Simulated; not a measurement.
{"formula": "LiCl", "space_group": "Fm-3m", "property": "relaxed structure and ground state", "method": {"name": "vdW-DF-cx", "program": "VASP 6.6.1", "in_general": "The crystal is relaxed with density functional theory in VASP, a plane-wave PAW code, using vdW-DF-cx, a nonlocal van der Waals functional, with spin. DFT starts from a learned potential's guess (PET-MAD or PET-OMat) where that lies near the starting structure, and from the starting structure too where the guess goes far. A few collinear magnetic orders are tried wherever a moment survives, and the relaxation keeps the starting symmetry unless such an order lowers it. All this is at 0 K, for perfectly ordered crystals, without zero-point energy, spin–orbit coupling or a Hubbard U. VASP gives the energies, forces and stresses, and our own optimiser moves the atoms and the cell, with the stress corrected for the finite cutoff."}, "structure": {"cell": {"a": 5.101}, "sites": [["Li", "4a", 0, 0, 0], ["Cl", "4b", 0.5, 0.5, 0.5]], "relaxed_in": "vdW-DF-cx", "starting_structure": "a measured one from the Crystallography Open Database", "before_relaxation": {"space_group": "Fm-3m", "cell": {"a": 5.143}, "sites": [["Li", "4a", 0, 0, 0], ["Cl", "4b", 0.5, 0.5, 0.5]]}}, "values": {"volume_Å3_per_atom": 16.59, "density_g_per_cm3": 2.12, "formation_energy_eV_per_atom": -1.98, "band_gap_eV": 6.45, "least_direct_gap_eV": 6.45, "magnetic_order": "none"}, "measured": ["Measured at an unlisted temperature: a = 5.143 Å (Physikalische Zeitschrift 24, 209, 1923; COD 1010326). Cells that old were often given in kX units, and so may be 0.2% too short. The relaxed volume is 2.4% smaller."], "notes_on_the_results": {"notes": ["Relaxed LiCl: space group Fm-3m, 2 atoms in the primitive cell, 16.59 Å³ per atom, 2.12 g/cm³", "Neighbours: Li has 6 Cl at 2.55 Å [LiCl₆ octahedron]. Cl has 6 Li at 2.55 Å. The shortest Li–Li distance is 3.61 Å.", "Formation energy: −1.980 eV per atom, from bcc Li (space group Im-3m) and Cl₂ molecules.", "Magnetism: no moments survive from a start with parallel spins.", "Band gap (vdW-DF-cx): 6.45 eV, direct, at Γ. The valence bands are as high at a point near k = (0.11, 0.11, 0), to within 0.01 eV. Here k is in the reciprocal axes of the conventional cell."]}, "run_times": {"this_calculation": ["VASP, vdW-DF-cx single point, 2 runs (2 atoms): 8 s (8×8×8 k-mesh) and 10 s (5×5×5 k-mesh, spin-polarised, light settings) on 16 vCPUs (AMD EPYC).", "The learned potential PET-OMat, finite-difference Hessian to precondition DFT's relaxation (2 atoms): 10 s on 4 vCPUs (AMD EPYC).", "VASP, vdW-DF-cx relaxation (2 atoms, 5×5×5 k-mesh, 2 steps): 10 s on 16 vCPUs (AMD EPYC).", "VASP, vdW-DF-cx single point with band energies (2 atoms, 7×7×7 k-mesh, bands at 81 k-points): 18 s on 16 vCPUs (AMD EPYC).", "Together these used 13 vCPU-minutes."]}}